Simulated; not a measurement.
{"formula": "V2IrSi2", "space_group": "P4/mbm", "property": "Bader charges", "method": {"name": "r²SCAN, with Bader's analysis of the density", "program": "our DFT code", "known_error": "In our tests on over 100 crystals, our DFT code's and VASP's mean charges of an element differed by 0.01 e in the median, and by about 0.3 e at most, in perchlorates, where our DFT code's match a calculation with all the electrons."}, "notes": ["A Bader charge is not an oxidation state: in a salt it's usually smaller, and in an alloy it also counts how the atoms share the space.", "Our own script averages the atoms' charges, and gives any maximum of the density on a bond between two like atoms of a non-metal or metalloid to those atoms.", "Electrons between the atoms, as in an electride, count as an atom's unless the density has a maximum there.", "The values leave out spin–orbit coupling.", "The remaining notes are on the crystal's structure and ground state.", "r²SCAN can give a metal moments that are too large, or that the real one lacks, and can choose the wrong order."], "structure": {"cell": {"a": 6.027, "c": 3.798}, "sites": [["V", "4g", 0.1629, 0.6629, 0], ["Ir", "2b", 0, 0, 0.5], ["Si", "4h", 0.3624, 0.8624, 0.5]], "relaxed_in": "r²SCAN", "starting_structure": "a calculated one from the Alexandria database"}, "values": {"mean_charges_e": {"V": 1.09, "Ir": -2.3, "Si": 0.06}, "mean_basin_volumes_Å3": {"V": 10.4, "Ir": 23.0, "Si": 12.6}}, "ground_state": {"method": "r²SCAN", "program": "our DFT code", "energy_above_hull_meV_per_atom": 76, "magnetic_order": "antiferromagnetic"}, "run_times": {"this_property": ["Our DFT code, r²SCAN single point with Bader charges (10 atoms, 576 k-points, spin-polarised): 45 s on 16 vCPUs (Intel Xeon)."]}}